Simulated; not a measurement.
{"formula": "CrNiPd2", "space_group": "P4/mmm", "property": "relaxed structure and formation energy", "method": {"name": "r²SCAN", "program": "dft", "known_error": "On magnetic metals in our tests, it missed measured formation enthalpies by 0.08 eV per atom and volumes by 2% on average. Its competing phases and elements may have used any of our builds. Put on one zero, their energies agreed within 0.13 meV per atom in nine of ten, but about one magnetic run in fifty ended in another state."}, "notes": ["A learned potential took the relaxation's first steps, and DFT finished it. No distortion of lower symmetry was looked for, except any that an order of spins or orbitals brings, so the crystal may be unstable against one.", "The hull is built from a list of measured and predicted phases of these elements, in the same method. Most of those were relaxed by a learned potential and then loosely by DFT, which in a few left the potential's cell as it was.", "In our tests the cohesive energies of 22 transition metals missed by 0.4 eV per atom on average, and a compound carries its elements' errors in proportion.", "The states at the Fermi level are averaged over about 0.1 eV.", "Our list of phases has no other structure of this formula, so none was compared.", "r²SCAN puts the magnetic metals Cr, Fe and Co too low in energy beside many of their compounds, so one that has been made can seem unstable, most of all where that element is among its competing phases. In our tests, the formation energies of CoSb, Co₂P, Zr₂Co, HfCo₂, FeGe, FeSi and Cr₃Si lay about 0.1 to 0.2 eV per atom above measured ones, but those of Pt's alloys with Cr or Fe (CrPt₃, FePt, FePt₃ and Fe₃Pt) lay about as far below.", "r²SCAN can give a metal moments that are too large, or that the real one lacks, and can choose the wrong order."], "structure": {"cell": {"a": 3.866, "c": 3.66}, "sites": [["Cr", "1a", 0, 0, 0], ["Ni", "1c", 0.5, 0.5, 0], ["Pd", "2e", 0, 0.5, 0.5]], "relaxed_in": "r²SCAN", "before_relaxation": {"source": "a calculated one from the Alexandria database", "space_group": "P4/mmm", "cell": {"a": 3.857, "c": 3.709}, "sites": [["Cr", "1a", 0, 0, 0], ["Ni", "1c", 0.5, 0.5, 0], ["Pd", "2e", 0, 0.5, 0.5]]}}, "values": {"formation_energy_eV_per_atom": -0.064, "energy_above_hull_meV_per_atom": 57, "cohesive_energy_eV_per_atom": 4.15, "band_gap_eV": 0.0, "states_at_fermi_level_per_eV_per_atom": 0.99, "unenhanced_sommerfeld_coefficient_mJ_per_K2_per_mol_of_atoms": 2.32, "density_g_per_cm3": 9.82, "volume_Å3_per_atom": 13.67, "magnetic_order": "ferrimagnetic", "kind_of_order_is_decided_in_this_method": true, "net_moment_μB_per_formula_unit": 0.72, "dimensions_of_bonding": 3, "is_polar": false, "nearest_neighbours_Å": {"Cr–Pd": 2.66, "Ni–Pd": 2.66}, "neighbours": {"Cr": "8 Pd at 2.66 Å and 4 Ni at 2.73 Å [cuboctahedron]", "Ni": "8 Pd at 2.66 Å and 4 Cr at 2.73 Å [cuboctahedron]", "Pd": "4 Cr at 2.66 Å, 4 Ni at 2.66 Å and 4 Pd at 2.73 Å [cuboctahedron]"}, "shortest_distances_of_other_pairs_Å": {"Cr–Cr": 3.66, "Ni–Ni": 3.66}, "lowest_mixture_of_other_formulas": [{"formula": "CrPd2", "space_group": "Immm", "share_of_atoms": 0.75, "formation_energy_eV_per_atom": -0.161, "structure_is_by_analogy": true}, {"formula": "Ni", "share_of_atoms": 0.25}], "energy_above_that_mixture_meV_per_atom": 57}, "notes_on_the_results": {"notes": ["The formation energy is relative to antiferromagnetic bcc Cr, ferromagnetic fcc Ni and fcc Pd (ferromagnetic in r²SCAN, unlike the real metal; the moments lower that metal by about 10 meV per Pd atom)."]}, "run_times": {"relaxation_and_ground_state": ["The learned potential PET-OMat, first guess at the structure, which DFT may not use (4 atoms): 10 s on 4 vCPUs (AMD EPYC).", "r²SCAN single point, 12 runs (spin-polarised): from 7 s (4 atoms, 150 k-points) to 45 s (8 atoms, 10×10×10 k-mesh) on 4 vCPUs (AMD EPYC), summing to 4.1 min.", "r²SCAN relaxation (4 atoms, 686 k-points, spin-polarised, 5 steps): 17 s on 4 vCPUs (AMD EPYC).", "r²SCAN relaxation, 3 runs (spin-polarised): from 17 s (4 atoms, 3,744 k-points, 5 steps) to 18 s (8 atoms, 10×10×10 k-mesh, 5 steps) on 16 vCPUs (AMD EPYC), summing to 52 s.", "r²SCAN single point with band energies (8 atoms, 10×10×10 k-mesh, bands at 194 k-points, spin-polarised): 25 s on 16 vCPUs (AMD EPYC).", "Together these used 39 vCPU-minutes."]}}